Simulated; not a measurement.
{"formula": "Zr3Ru3Ge2B", "space_group": "P-62m", "property": "relaxed structure and formation energy", "method": {"name": "r²SCAN", "program": "our DFT code", "known_error": "On alloys and other crystals with few anions or none in our tests, it missed measured formation enthalpies by 0.05 eV per atom and volumes by 1.5% on average. Its competing phases and elements may have used any of our builds. Put on one zero, their energies agreed within 0.13 meV per atom in nine of ten, but about one magnetic run in fifty ended in another state."}, "notes": ["A learned potential took the relaxation's first steps, and DFT finished it. No distortion of lower symmetry was looked for, except any that an order of spins or orbitals brings, so the crystal may be unstable against one.", "The hull is built from a list of measured and predicted phases of these elements, in the same method. Most of those were relaxed by a learned potential and then loosely by DFT, which in a few left the potential's cell as it was.", "In our tests the cohesive energies of 22 transition metals missed by 0.4 eV per atom on average, and a compound carries its elements' errors in proportion.", "The states at the Fermi level are averaged over about 0.1 eV.", "Our list of phases has no other structure of this formula, so none was compared."], "structure": {"cell": {"a": 6.767, "c": 3.492}, "sites": [["Zr", "3f", 0.3867, 0, 0], ["Ru", "3g", 0.7698, 0, 0.5], ["Ge", "2d", "1/3", "2/3", 0.5], ["B", "1a", 0, 0, 0]], "relaxed_in": "r²SCAN", "before_relaxation": {"source": "a calculated one, made by putting other elements into a structure from the Materials Project or the Crystallography Open Database and relaxing it with the learned potential PET-OMat", "space_group": "P-62m", "cell": {"a": 6.785, "c": 3.51}, "sites": [["Zr", "3f", 0.3867, 0, 0], ["Ru", "3g", 0.7688, 0, 0.5], ["Ge", "2d", "1/3", "2/3", 0.5], ["B", "1a", 0, 0, 0]]}}, "values": {"formation_energy_eV_per_atom": -0.831, "energy_above_hull_meV_per_atom": 13, "cohesive_energy_eV_per_atom": 6.38, "band_gap_eV": 0.0, "states_at_fermi_level_per_eV_per_atom": 0.35, "unenhanced_sommerfeld_coefficient_mJ_per_K2_per_mol_of_atoms": 0.83, "density_g_per_cm3": 8.79, "volume_Å3_per_atom": 15.39, "magnetic_order": "none", "dimensions_of_bonding": 3, "is_polar": false, "nearest_neighbours_Å": {"Ru–B": 2.34, "Zr–B": 2.62, "Ru–Ge": 2.67}, "neighbours": {"Zr": "1 B at 2.62 Å, 4 Ge at 2.73 Å, 6 Ru (4 at 2.87 and 2 at 3.13 Å) and 6 Zr (2 at 3.49 and 4 at 3.63 Å)", "Ru": "2 B at 2.34 Å (97° apart), 2 Ge at 2.67 Å, 2 Ru at 2.70 Å and 6 Zr (4 at 2.87 and 2 at 3.13 Å)", "Ge": "3 Ru at 2.67 Å and 6 Zr at 2.73 Å", "B": "6 Ru at 2.34 Å and 3 Zr at 2.62 Å [BRu₆Zr₃ tricapped trigonal prism]"}, "shortest_distances_of_other_pairs_Å": {"Ge–Ge": 3.49}, "lowest_mixture_of_other_formulas": [{"formula": "ZrRuGe", "space_group": "Ima2", "share_of_atoms": 0.625, "formation_energy_eV_per_atom": -0.854, "structure_is_from": "the Materials Project"}, {"formula": "Zr2Ru5GeB2", "space_group": "P4/mbm", "share_of_atoms": 0.139, "formation_energy_eV_per_atom": -0.699, "structure_is_from": "Alexandria"}, {"formula": "ZrB2", "space_group": "P6/mmm", "share_of_atoms": 0.125, "formation_energy_eV_per_atom": -1.063, "structure_is_from": "the Materials Project"}, {"formula": "ZrRu", "space_group": "Pm-3m", "share_of_atoms": 0.111, "formation_energy_eV_per_atom": -0.72, "structure_is_from": "the Materials Project"}], "energy_above_that_mixture_meV_per_atom": 13}, "repeats": [{"of": "relaxation and ground state", "report": ["VASP relaxed Zr₃Ru₃Ge₂B again in r²SCAN, from our DFT code's structure but with its own starting spins, with VASP's own PAW files and energies of the elements. Our DFT code's values are in brackets.", "It has space group P-62m, with a = 6.763 Å (6.767 Å), c = 3.495 Å (3.492 Å), and no atom shifted by more than 0.002 Å within the cell.", "Formation energy: −0.834 eV per atom (−0.831).", "Volume: 15.38 Å³ per atom (15.39).", "Gap: 0.00 eV (0.00)."], "run_times": {"this_calculation": ["The learned potential PET-OMat, finite-difference Hessian to precondition DFT's relaxation, 3 runs: from 8 s (9 atoms) to 10 s (18 atoms) on 4 vCPUs (AMD EPYC), summing to 28 s."]}}], "notes_on_the_results": {"notes": ["The formation energy is relative to ω-Zr (lower in r²SCAN than its usual form), hcp Ru, diamond Ge and α-rhombohedral B.", "Weak moments appear on a coarse mesh of k-points, but not on the finest."]}, "run_times": {"relaxation_and_ground_state": ["The learned potential PET-MAD, first guess at the structure, which DFT may not use (9 atoms): 13 s on 4 vCPUs (AMD EPYC).", "Our DFT code, r²SCAN single point, 7 runs (9 atoms): from 12 s (270 k-points, light settings) to 53 s (896 k-points, spin-polarised) on 4 vCPUs (AMD EPYC), summing to 2.9 min.", "Our DFT code, r²SCAN relaxation (9 atoms, 396 k-points, spin-polarised, 6 steps): 14 s on 16 vCPUs (AMD EPYC).", "Our DFT code, r²SCAN single point with band energies (9 atoms, 396 k-points, bands at 158 k-points): 12 s on 16 vCPUs (AMD EPYC).", "Together these used 20 vCPU-minutes."]}}